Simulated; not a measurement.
{"formula": "MgFe2Rh3", "space_group": "P4/mmm", "property": "magnetic ground state among collinear orders", "method": {"name": "r²SCAN", "program": "dft", "known_error": "On metals of V to Ni other than oxides and halides in our tests, it told rightly whether a magnet has a net moment or is an antiferromagnet in 82 of 96, made strong magnets' net moments 14% too large on average, and gave moments to 13 of 22 that have no magnetic order. Its competing phases and elements may have used any of our builds. Put on one zero, their energies agreed within 0.13 meV per atom in nine of ten, but about one magnetic run in fifty ended in another state."}, "notes": ["The moments are spins alone, and a site's is that within a sphere whose radius is about 0.4 of its atom's shortest bond.", "A label such as Rh1 counts that element's sites, in the structure's order.", "The polarisation is averaged over about 0.1 eV.", "Moments that are too large can reverse the polarisation's sign, as they do in iron.", "In our tests r²SCAN made most magnetic metals' net moments too large, a few by over half. A weak moment can be several times too large, and even a large one may not be real."], "caution": "Some of these results are doubtful; see the notes after them.", "structure": {"cell": {"a": 3.021, "c": 9.136}, "sites": [["Mg", "1a", 0, 0, 0], ["Fe", "2g", 0, 0, 0.3339], ["Rh", "1d", 0.5, 0.5, 0.5], ["Rh", "2h", 0.5, 0.5, 0.1824]], "relaxed_in": "r²SCAN", "starting_structure": "a calculated one from the Alexandria database"}, "values": {"magnetic_order": "ferromagnetic", "kind_of_order_is_decided_in_this_method": true, "net_moment_μB_per_formula_unit": 9.17, "magnetisation_T": 1.28, "site_moments_μB": {"Mg": -0.04, "Fe": 3.47, "Rh1": 1.07, "Rh2": 0.77}, "spin_polarisation_at_fermi_level_percent": 34, "list_of_orders": [{"order": "parallel spins", "energy_meV_per_magnetic_atom": 0}, {"order": "spins opposed in none of the Fe–Fe pairs at 3.02 Å, none at 4.28 Å and all at 6.10 Å", "energy_meV_per_magnetic_atom": 72}, {"order": "spins opposed in 1/5 of the Fe–Fe pairs at 3.02 Å, half at 4.28 Å and none at 6.10 Å", "energy_meV_per_magnetic_atom": 129}, {"order": "spins opposed in 1/5 of the Fe–Fe pairs at 3.02 Å, half at 4.28 Å and all at 6.10 Å", "energy_meV_per_magnetic_atom": 161}, {"order": "spins opposed in all of the Fe–Fe pairs at 3.02 Å, none at 4.28 Å and all at 6.10 Å", "energy_meV_per_magnetic_atom": 251}]}, "ground_state": {"method": "r²SCAN", "program": "dft", "energy_above_hull_meV_per_atom": 0}, "notes_on_the_results": {"notes": ["By their coarse meshes of k-points, the list's energies can be several meV off.", "This is the lowest state found from 15 collinear starts. The list's distances and energies, per Fe, are from rougher runs with fewer k-points, on the structure relaxed from parallel spins. With the two compared states relaxed and with the full k-points, the best other state lies 69 meV per Fe higher. The list leaves out further states, from +163 up.", "The ground state leaves out spin–orbit coupling, which is strong on Rh, and can change or remove the moments, and with them the order and any gap."]}}